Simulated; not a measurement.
{"property": "core-level binding energies and their shifts (XPS)", "surface": "hydroxylated α-Al₂O₃(0001), with 5.1 terminal OH and 5.1 bridging OH per nm²", "species": "aniline (aniline), adsorbed whole. Its N is bonded to 1 Al of the surface. It donates 1 hydrogen bond. Within the slab 1 O–H bond opened and 1 O–H bond formed.", "structure_from": "r²SCAN+rVV10 in our DFT code relaxed it, after a search with a learned potential. It's the lowest structure found in which the adsorbate stays whole, but the search also met a lower product of a reaction. In that functional it lies at -1.20 eV from the clean slab and the free adsorbate.", "series": ["Core levels after adsorption of aniline on α-Al₂O₃(0001), changing how the surface is ended"], "slab": "The slab was cut from the bulk crystal, with 4 Al–O₃–Al layers, of which the lowest is held. Water was split on it, at places that were sought with the learned potential PET-MAD and ranked in r²SCAN+rVV10. Its back has the same ending, which is held too. Here its cell has 35 H, 98 O, 56 Al, N and 6 C in all, on 1.37 nm², which makes 0.73 of the added species per nm².", "definition": "A binding energy is the energy that takes one electron out of that atom's core shell, with the other electrons relaxed and the nuclei held, as in the main line of an X-ray photoelectron spectrum (XPS). It counts from the clean face's vacuum level, with the substrate's own lines held where they are on the clean face, as spectra are aligned in practice. A measured spectrum counts from the sample's Fermi level, and so lies several eV lower, so it's the distances between the lines here, the substrate's included, that compare with one. A shift is this line less the other, so that a positive one is a higher binding energy. Its initial-state part is the change in the depth of the shell's Kohn–Sham level without a hole, and its final-state part is the rest, which is negative where the hole is better screened. Satellites, multiplets and vibrations are left out.", "method": "Plane-wave PAW DFT in VASP 6.6.1, in r²SCAN, HSE06 and PBEsol, all on that one structure, with a cutoff of 450 eV, real-space projectors, Gaussian smearing of 0.05 eV, the Γ point, and the Coulomb kernel cut off across the vacuum. The PAW files are H, O, Al_GW, N_GW and C. Each energy is the difference of two self-consistent total energies, with and without the hole (ΔSCF). The hole is spherical and has no spin, and the rest of the core is frozen. The runs have no spin. The electron leaves the slab. Our own classical correction turns the thin slab, with a hole in every cell, into a thick solid with one hole. It treats the hole as a charge in a layered dielectric (after Komsa and Pasquarello, Phys. Rev. Lett. 110, 095505, 2013), whose permittivity is the slab's own answer to a field in r²SCAN. With a hole the bands' fillings are held, with few or no empty bands, so VASP's warnings of too few bands and of their order are expected. The energy is minimised until a step gains under 3 meV, or for at most 16 steps (twice, if those still gain over 30), in PBEsol from the ground state's orbitals, and then in each other functional from the last one's. That aims at the state which grows out of the ground state, though where the hole pulls an empty level down, electrons can drift into it. Charges are Bader's, from critic2, and count the hole's own. They're only a rough guide to a shift, since a hole makes its atom's basin swell, and the border between two atoms of one element moves easily. So a species' gain of Bader electrons overstates what the hole draws from the slab, most of all where its atom is bonded to the surface. A bond here is a distance within about 0.4 Å of the sum of two covalent radii.", "scale": "The calculation gives only differences, so each functional is made to match one measured line of each element, which no shift depends on: N 1s at 405.52 eV in NH3 gas (as given by Jana and Herbert, 2023); C 1s at 290.84 eV in CH4 gas (as given by Wang and Chong, 2025); Al 2p3/2 at 72.7 eV from the Fermi level in aluminium (as given by Preobrajenski et al., 2021), with HSE06 made to match r²SCAN on AlCl3 gas instead; O 1s at 539.9 eV in H2O gas (as given by Ozaki et al., 2016). ", "known_errors": "Our lab check was on OH, water and small molecules on oxides, half of them on TiO₂. r²SCAN missed 14 measured shifts between two lines of one element in one sample by 0.30 eV on average, or 11% of their mean size (HSE06 by 0.31 eV and PBEsol by 0.29 eV), and by 1.1 at most, and had the right sign in 14 of the 14 of 0.2 eV or more. It missed 4 distances between lines of unlike elements by 0.34 eV on average, or 0.16% (HSE06 by 0.26 eV and PBEsol by 0.53 eV), and by 0.5 at most. That met our own marks. The scale of Al is set in a metallic crystal, and carries over to other materials less well. On such scales r²SCAN's binding energies of gases were off from measurements by -0.1 to +0.1 eV for Sn, -1.2 to -0.3 eV for Ti, -1.1 to -0.3 eV for Cr, +0.3 to +0.4 eV for Fe and +0.2 to +0.9 eV for Co (at most 0.3%), and no other element was tested. A distance between such a line and another element's has that error too, and shifts between like compounds should be surer. On the molecules by which we chose the PAW files, r²SCAN's shifts differed on average from those of all-electron PySCF, whose whole core relaxes, by 0.04 eV for N (1%; 8 molecules; 0.02 eV in the final-state part alone), 0.05 eV for C (1%; 10 molecules; 0.03 eV in the final-state part alone), 0.15 eV for Al (6%; 6 molecules; 0.09 eV in the final-state part alone) and 0.03 eV for O (2%; 8 molecules; 0.05 eV in the final-state part alone). In tests on a few insulators and semiconductors, a line moved by 0.03 eV on average and 0.16 at most with the holes twice as far apart, at the same coverage (21 holes, in PBEsol); by 0.03 eV on average and 0.10 at most with a thicker slab (9 holes, in PBEsol); by 0.01 eV on average and 0.08 at most with a finer k-mesh (15 holes, in PBEsol); by 0.03 eV on average and 0.13 at most with a cutoff of 600 eV and exact projectors (9 holes, in r²SCAN). Between our thin slabs of one compound, the distance of the substrate's own lines from each other varies by up to about 0.4 eV (0.7 in SrTiO₃). No shift of a surface species from a free molecule was checked against measurements, and such a one also has the error of the face's vacuum level. The lines are for this coverage, and include the field of the species in the other cells. In three PBEsol tests outside metals, a quarter of the coverage moved a line by 0.14 to 0.37 eV, or 14 to 27% of the species' change to the vacuum level. A line also depends on its structure: bonds 0.02 Å shorter moved one molecule's Hf 4f by 0.22 eV.", "substrate": {"about": "Its own lines are of a hole on one atom near the clean slab's middle, which is only 6 Å under its outermost atoms, moved by their initial-state shifts to the mean of that element's atoms there.", "binding_energy_eV": {"Al 2p3/2": {"r²SCAN": 79.81, "HSE06": 79.76, "PBEsol": 79.46}, "O 1s": {"r²SCAN": 536.52, "HSE06": 536.49, "PBEsol": 536.51}}, "electronic_permittivity_in_the_slab's_middle_in_r²SCAN": 3.1, "change_of_the_vacuum_level_from_the_clean_face's_in_r²SCAN_eV": -1.28}, "lines": [{"line": "N 1s", "atom": "N1", "which_is": "N in aniline, bonded to 2 H and C, and to Al of the surface", "atoms_like_it_with_itself": 1, "bond_lengths_ang": {"H": [1.02, 1.03], "C": [1.45], "surface Al": [2.03]}, "hydrogen_bonds": ["donated to O, 2.20 Å from the H"], "height_over_the_clean_face's_outermost_heavy_atom_ang": 0.0, "binding_energy_eV": {"r²SCAN": 406.57, "HSE06": 406.68, "PBEsol": 406.45}, "shifts": [{"from": "free aniline's N bonded to 2 H and C", "eV": {"r²SCAN": 1.29, "HSE06": 1.41, "PBEsol": 1.14}, "initial-state_part_in_r²SCAN_eV": 2.34, "final-state_part_in_r²SCAN_eV": -1.05}], "in_r²SCAN": {"bader_charge_without_and_with_the_hole_e": [-1.36, -1.3], "species'_gain_of_bader_electrons_with_the_hole": 0.14, "correction_for_the_hole's_images_already_included_eV": 2.68}}, {"line": "C 1s", "atom": "C2", "which_is": "C in aniline, bonded to 2 C and N", "atoms_like_it_with_itself": 1, "bond_lengths_ang": {"C": [1.39, 1.39], "N": [1.45]}, "height_over_the_clean_face's_outermost_heavy_atom_ang": 1.0, "binding_energy_eV": {"r²SCAN": 292.25, "HSE06": 292.35, "PBEsol": 292.19}, "shifts": [{"from": "free aniline's C bonded to N and 2 C", "eV": {"r²SCAN": 0.91, "HSE06": 0.94, "PBEsol": 0.79}, "initial-state_part_in_r²SCAN_eV": 1.91, "final-state_part_in_r²SCAN_eV": -1.0}], "in_r²SCAN": {"bader_charge_without_and_with_the_hole_e": [0.14, -0.9], "species'_gain_of_bader_electrons_with_the_hole": 0.11, "correction_for_the_hole's_images_already_included_eV": 2.83}}, {"line": "C 1s", "atom": "C3", "which_is": "C in aniline, bonded to H and 2 C", "atoms_like_it_with_itself": 5, "bond_lengths_ang": {"H": [1.08], "C": [1.39, 1.39]}, "height_over_the_clean_face's_outermost_heavy_atom_ang": 2.6, "binding_energy_eV": {"r²SCAN": 291.24, "HSE06": 291.33, "PBEsol": 291.2}, "shifts": [{"from": "free aniline's C bonded to H and 2 C (the one at 290.07 eV in r²SCAN, 1.39 and 1.39 Å from its heavy neighbours)", "eV": {"r²SCAN": 1.17, "HSE06": 1.19, "PBEsol": 1.07}, "initial-state_part_in_r²SCAN_eV": 1.94, "final-state_part_in_r²SCAN_eV": -0.77}], "in_r²SCAN": {"bader_charge_without_and_with_the_hole_e": [-0.11, -1.23], "species'_gain_of_bader_electrons_with_the_hole": 0.09, "range_of_the_like_atoms'_initial-state_shifts_from_this_one_eV": [-0.11, 0.07], "correction_for_the_hole's_images_already_included_eV": 2.91}}, {"line": "Al 2p3/2", "atom": "Al4", "which_is": "surface Al bonded to 4 O, and to N of the species", "atoms_like_it_with_itself": 1, "bond_lengths_ang": {"O": [1.73, 1.74, 2.0, 2.02], "species N": [2.03]}, "height_over_the_clean_face's_outermost_heavy_atom_ang": -1.6, "binding_energy_eV": {"r²SCAN": 80.34, "HSE06": 80.36, "PBEsol": 80.02}, "shifts": [{"from": "the substrate's own line", "eV": {"r²SCAN": 0.54, "HSE06": 0.6, "PBEsol": 0.56}, "initial-state_part_in_r²SCAN_eV": 0.32, "final-state_part_in_r²SCAN_eV": 0.22}], "in_r²SCAN": {"bader_charge_without_and_with_the_hole_e": [2.49, 2.92], "correction_for_the_hole's_images_already_included_eV": 2.51}}, {"line": "O 1s", "atom": "O5", "which_is": "surface O bonded to 3 Al", "atoms_like_it_with_itself": 1, "bond_lengths_ang": {"Al": [1.73, 1.78, 1.83]}, "height_over_the_clean_face's_outermost_heavy_atom_ang": -2.5, "binding_energy_eV": {"r²SCAN": 535.85, "HSE06": 535.83, "PBEsol": 535.88}, "shifts": [{"from": "the substrate's own line", "eV": {"r²SCAN": -0.67, "HSE06": -0.66, "PBEsol": -0.63}, "initial-state_part_in_r²SCAN_eV": -1.02, "final-state_part_in_r²SCAN_eV": 0.35}], "in_r²SCAN": {"bader_charge_without_and_with_the_hole_e": [-1.65, -0.93], "correction_for_the_hole's_images_already_included_eV": 2.41}}, {"line": "O 1s", "atom": "O6", "which_is": "surface O bonded to 2 H and Al", "atoms_like_it_with_itself": 1, "bond_lengths_ang": {"H": [0.97, 1.01], "Al": [2.02]}, "hydrogen_bonds": ["donated to O, 1.69 Å from the H"], "height_over_the_clean_face's_outermost_heavy_atom_ang": -0.1, "binding_energy_eV": {"r²SCAN": 539.4, "HSE06": 539.43, "PBEsol": 539.2}, "shifts": [{"from": "the substrate's own line", "eV": {"r²SCAN": 2.88, "HSE06": 2.94, "PBEsol": 2.69}, "initial-state_part_in_r²SCAN_eV": 1.82, "final-state_part_in_r²SCAN_eV": 1.06}], "in_r²SCAN": {"bader_charge_without_and_with_the_hole_e": [-1.39, -0.92], "correction_for_the_hole's_images_already_included_eV": 2.61}}], "agreement_of_the_functionals": {"shifts_whose_sign_they_agree_on": 6, "shifts_whose_sign_they_disagree_on": 0, "their_mean_span": "0.15 eV, or 12% of the shifts' mean size"}, "clean_face's_top_atoms'_binding_energies_in_r²SCAN_eV": ["O bonded to H and Al, 0.0 Å deep: 537.04", "Al bonded to 4 O, 1.7 Å deep: 79.44", "O bonded to H and 3 Al, 2.2 Å deep: 539.09", "Al bonded to 6 O, 3.3 Å deep: 79.55", "O bonded to 3 Al, 2.4 Å deep: 536.26"], "structure": {"about": "In Å, with z along the outward normal. The atoms with lines are numbered, and the rest of the species and the slab's nearest atoms follow.", "cell_ang": [[12.576, 0.0, 0.0], [-6.288, 10.891, 0.0], [0.0, 0.0, 26.0]], "atoms": ["N1 0.00 0.00 0.00", "C2 -1.08 -0.08 0.97", "C3 -2.34 -1.36 2.57", "Al4 0.02 1.30 -1.56", "O5 2.03 3.16 -2.47", "O6 0.69 2.55 -0.12", "C -1.85 1.04 1.25", "C -2.86 0.96 2.20", "C -3.11 -0.24 2.86", "C -1.33 -1.29 1.62", "H 0.14 -0.92 -0.44", "H 0.87 0.20 0.50", "H -1.66 1.98 0.74", "H -3.44 1.84 2.43", "H -3.89 -0.30 3.60", "H -2.53 -2.30 3.07", "H -0.73 -2.16 1.36", "H 0.22 3.38 -0.33", "H 1.65 2.87 -0.09", "O 1.34 0.52 -2.37", "Al 3.28 4.15 -1.79", "O -0.57 2.72 -2.38", "Al 2.44 1.62 -3.26", "Al 0.61 3.69 -3.51", "O -1.47 0.14 -2.24", "H -4.45 2.03 0.51", "O 0.39 -1.92 -2.38", "O 0.73 -3.29 0.00", "H -3.66 -1.79 0.71", "H -2.12 0.09 -1.53", "O 1.01 2.12 -4.55", "O 3.51 2.59 -4.56", "O 0.39 5.21 -2.38", "H 2.47 -1.66 -1.45", "O 3.01 3.88 -0.07", "O 1.76 4.87 -4.55", "H 1.22 -3.90 0.55", "O 4.00 1.17 -2.43", "O 3.10 5.82 -2.38", "O 4.86 3.63 -2.38", "O -4.75 2.79 0.01"]}, "run_times": ["the ground state of a slab in VASP, in PBEsol and then r²SCAN and then HSE06, with its answer to a field (196 atoms): 1,967 s on 16 vCPUs (AMD EPYC).", "a core hole of a slab in VASP, in PBEsol and then r²SCAN and then HSE06, 6 runs (196 atoms): 1,523 to 2,164 s each on 16 vCPUs (AMD EPYC)."]}